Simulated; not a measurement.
{"formula": "KSeO2F", "space_group": "P2_1/m", "property": "electronic permittivity and Born charges", "method": {"name": "HSE06 perturbation theory, with the ions held, on the structure from r²SCAN", "program": "dft", "known_error": "In our tests of HSE06 on 19 crystals without moments, the electronic permittivity was typically 2% from the measured one, and at worst 35% too low."}, "notes": ["The indices and the reflectance, at normal incidence, hold well below the gap and above the vibrations, and the polarisability is by Clausius and Mossotti's relation. A single permittivity is a mean over directions, and the single index and the reflectance follow from the mean electronic permittivity. The principal indices are listed lowest first, and the birefringence is their spread.", "Tensors have x along a and y in the plane of a and b, and a Born tensor is that of the atom at its site's listed position, with a row for each direction of the field.", "The structure's stability wasn't tested in HSE06.", "The remaining notes are on the crystal's structure and ground state.", "The gap in r²SCAN is typically 20 to 30% too narrow, by our tests."], "structure": {"cell": {"a": 4.532, "b": 5.991, "c": 7.171, "beta": 109.75}, "sites": [["K", "2e", 0.1537, 0.25, 0.3237], ["Se", "2e", 0.4394, 0.25, 0.8477], ["O", "4f", 0.3622, 0.03, 0.7028], ["F", "2e", 0.0664, 0.25, 0.9117]], "relaxed_in": "r²SCAN", "starting_structure": "a calculated one from the Materials Project"}, "values": {"electronic_permittivity": 2.35, "refractive_index": 1.53, "principal_refractive_indices": [1.468, 1.558, 1.571], "birefringence": 0.103, "reflectance_below_the_gap": 0.044, "electronic_polarisability_Å3_per_formula_unit": 6.79, "electronic_permittivity_tensor": [[2.39, 0, -0.09], [0, 2.47, 0], [-0.09, 0, 2.19]], "born_charges_e": [{"site": "K", "mean": 1.22, "tensor": [[1.19, 0, -0.05], [0, 1.21, 0], [-0.01, 0, 1.25]]}, {"site": "Se", "mean": 2.45, "tensor": [[2.75, 0, -0.4], [0, 2.86, 0], [-0.42, 0, 1.73]]}, {"site": "O", "mean": -1.22, "tensor": [[-0.76, 0.18, 0.11], [-0.1, -1.75, -0.7], [-0.06, -0.18, -1.16]]}, {"site": "F", "mean": -1.22, "tensor": [[-2.41, 0, 0.22], [0, -0.58, 0], [0.55, 0, -0.66]]}]}, "ground_state": {"method": "r²SCAN", "program": "dft", "energy_above_hull_meV_per_atom": 0, "magnetic_order": "none"}, "run_times": {"this_property": ["HSE06 single point (10 atoms, 16 k-points): 7 s on 16 vCPUs (AMD EPYC).", "HSE06 DFPT permittivity and Born charges with their ground state (10 atoms, 16 k-points): 2.6 min on 16 vCPUs (AMD EPYC).", "Together these used 43 vCPU-minutes."]}}